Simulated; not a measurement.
{"film": "amorphous In–Ga–Zn oxide (In:Ga:Zn = 5:1:6)", "defect": "one H in an oxygen vacancy", "method": "Plane-wave PAW DFT in VASP 6.6.1, with the potentials In_d, Ga_d_GW, Zn, O and H, at 450 eV, in a periodic amorphous cell of about 72 metal atoms, made self-consistent at the one k-point (¼, ¼, ¼). Each run begins with a rough one in PBEsol, which in a charged cell gives a BRMIX warning, as it starts from neutral atoms. Every run is a single point at a structure that r²SCAN relaxed in our DFT code, in a cell that a learned potential had quenched. A defect's structure is a minimum from a search about one site. It needn't be the lowest there, nor its charge the stable one. The cell has one defect for about 100 O, and a uniform background cancels any charge. Its O are matched to the perfect film's by the least movement, which also names any vacant site, and a distance from the defect is from the nearest of that site and its H. r²SCAN and LAK are meta-GGAs, and HSE06 is a screened hybrid. A shift is a core electron's binding energy, as XPS sees it, less its element's mean in the perfect cell. An initial-state shift has no hole, and is that of the depth of r²SCAN's 1s level, for the metals too. A shift with the hole comes from the cost in total energy of taking an electron from one atom's O 1s, In 3d, Ga 2p or Zn 2p shell and out of the cell, while the valence electrons relax, without spin, and the atoms and the other core electrons are held. That cost less the 1s level's depth is set against its mean over eight O, or two atoms of that metal, drawn at random from the perfect cell, and the difference is added to the initial-state shift. A defect's cell is aligned with the perfect one on the levels of the half of the atoms that lie furthest from the defect. The atoms described are any hydroxyl's O, the nearest metal to any H on metal and, where electrons are trapped, the nearby metal or pair of metals whose spheres gain most s electrons in r²SCAN. Beside an H, those must also match the metals that hold the electrons in our DFT code. If that leaves no O or no metal, the most changed one is added, which is that within 4 Å whose 1s level the defect moves most, up or down. In, Ga and Zn count as bonded to O within 2.65, 2.35 and 2.5 Å, and to H within 2.45, 2.2 and 2.25, and H to O within 1.3.", "film's_making": "The film is modelled by 7 cubic, periodic and stoichiometric cells of 162 atoms, with no surface and no hydrogen of their own. A learned potential cooled each from a melt, at 10 K/ps from 1,900 to 700 K, at no pressure. 1 more of this film's cells was dropped for beginning to crystallise. r²SCAN relaxed the cells to zero pressure, though a cube keeps a shear stress of about 1 GPa, and aged them: it put a vacancy (neutral, and +2) or a proton at each O, or a hydride beside each metal atom, relaxed, undid that and relaxed again, and kept any form that was over 0.04 eV lower with no O–O or metal–metal bond. A wider search can still find lower ones. A sputtered or ALD film isn't made so, and its structure may differ.", "known_errors": "An initial-state shift can have the wrong sign beside a defect: in our first 450 or so defects, r²SCAN's hole added 0.4 to 1.0 eV at a hydroxyl, and took 0.3 to 1.0 eV from a metal with trapped electrons, 0.2 ± 0.1 from a hydride's metal and 0.1 ± 0.2 from an O beside a vacancy. Beside a charged defect that was alone, with no free carriers, the shifts would be roughly 0.2 eV higher for each positive charge and lower for each negative one, which can be 100% of them, and that isn't added. The few drawn atoms leave the zero of the shifts with a hole unsure by about 0.04 eV, or 8% of a shift of 0.5 eV. In five defects' cells, a cutoff of 600 eV or four k-points moved r²SCAN's shifts by at most 0.01 eV, or 2% of their mean size. Between gases, such shifts were within about 5% of those of PySCF with all electrons, though each metal had only two or three gases. No larger cell was tried, and no second code has repeated a film.", "lab_check": "Against hydroxyls' measured O 1s shifts in eight crystalline hydroxides and oxyhydroxides, r²SCAN's were 14% (0.16 eV) off on average, mostly too small, which passes our bar of 25%. LAK's and HSE06's were 12% off. In amorphous InGaZnO₄, ZnGa₂O₄ and ZnAl₂O₄, seven separations of O 1s from a metal's line, less the same in that metal's own oxide, were 92% (0.23 eV) off in r²SCAN, which misses that bar, though the sources themselves scatter by 0.1 to 0.3 eV. The shifts of metal–metal bonds in GaSe and InSe had the right sign and were 33% too small, but are too few for a test. No shift at a vacancy or a hydride was checked.", "series": "XPS shifts: single H atoms in oxygen vacancies in amorphous In–Ga–Zn oxide (In:Ga:Zn = 5:1:6)", "cell": {"name": "cell 5, site 148", "atoms_with_no_defect": "In30 Ga6 Zn36 O90", "side_Å": 12.78, "film's_density_g/cm³": 6.14}, "charge": "−1", "hydrogen_is": "H on metal", "metals_about_the_vacant_site_in_the_perfect_film": "In2Zn2", "atoms_within_4_Å_of_the_defect_or_described_below,_by_their_numbers_in_this_cell,_xyz_in_Å": "the vacant site: -2.34 -0.80 1.04; H 161: 0.00 0.00 0.00; In 19: -3.73 -1.27 0.16; In 26: -0.57 -1.63 0.49; Zn 68: -1.92 1.00 1.12; O 147: -0.48 -0.98 2.56; Ga 30: -1.07 0.36 -2.15; O 133: 1.96 0.75 1.31; O 151: -0.80 -1.47 -1.88; O 140: -1.92 1.46 -0.89; O 114: -0.36 1.89 1.83; Zn 38: -2.04 -1.41 3.64; Zn 56: 2.55 -1.08 0.36; Ga 31: 0.72 0.44 2.69; O 145: 2.15 -0.90 -1.63; O 132: -1.39 -3.56 0.61; O 148: -3.91 -0.97 3.56; O 130: 1.37 -2.60 0.56; O 95: 0.33 1.54 -2.66; O 91: -3.56 2.05 1.46; Zn 42: 1.26 2.79 0.94; O 128: -5.56 -0.44 1.04; Ga 33: 0.92 -2.12 -2.29; In 3: 2.49 1.16 -2.04; O 111: -4.71 -3.14 0.11; O 107: -4.19 -1.28 -1.91; Zn 67: -0.86 3.03 -1.58; O 122: -1.37 -3.27 3.65; Zn 40: -5.30 1.26 2.08; O 152: -2.26 1.48 4.09; Ga 34: -1.54 -4.41 2.22; O 124: 0.48 3.91 -0.54", "about_this_form": ["In r²SCAN this form's highest filled level lies over the conduction edge or within 0.3 eV of it, so in a larger cell the band may take its electrons.", "Its H is bonded as at charge +1, and metals nearby trap the two further electrons. Except in Ga-rich films with no In, such forms nearly always lie over their site's form at +1 in HSE06, even with the Fermi level at the conduction edge."], "atoms": [{"line": "O 1s of atom 107", "is": "the most changed O within 4 Å", "neighbours_(and_how_many_O_each_metal_has)": "In at 2.09 Å (6 O), In at 2.12 Å (3 O), In at 2.17 Å (6 O)", "from_the_defect_Å": 3.52, "in_the_perfect_film": "In at 2.03 Å (4 O), In at 2.09 Å (5 O), In at 2.22 Å (6 O)", "moved_from_there_Å": 0.14, "initial-state_shift_in_r²SCAN_eV": -0.98, "of_which_the_change_from_the_perfect_film_eV": -0.45, "shift_with_the_hole_eV": {"r²SCAN": -1.13, "LAK": -1.12, "HSE06": -1.17}}, {"line": "In 3d of atom 26", "is": "the nearest metal to an H on metal", "neighbours": "O at 2.10, 2.17, 2.17 and 2.39 Å; H at 1.79 Å; nearest metal Zn at 3.02 Å", "from_the_defect_Å": 1.79, "in_the_perfect_film": "O at 2.07, 2.11, 2.12, 2.12 and 2.14 Å; nearest metal Zn at 3.13 Å", "moved_from_there_Å": 0.2, "initial-state_shift_in_r²SCAN_eV": 0.24, "of_which_the_change_from_the_perfect_film_eV": 0.04, "shift_with_the_hole_eV": {"r²SCAN": -0.17, "LAK": -0.21, "HSE06": -0.19}}, {"line": "In 3d of atom 19", "is": "a metal with a share of the trapped electrons", "neighbours": "O at 2.11, 2.12 and 2.20 Å; nearest metal Zn at 3.06 Å", "from_the_defect_Å": 1.71, "in_the_perfect_film": "O at 2.03, 2.03, 2.05 and 2.10 Å; nearest metal Zn at 3.31 Å", "moved_from_there_Å": 0.35, "s_electrons_gained_in_r²SCAN": 0.15, "initial-state_shift_in_r²SCAN_eV": -0.17, "of_which_the_change_from_the_perfect_film_eV": -0.08, "shift_with_the_hole_eV": {"r²SCAN": -0.76, "LAK": -0.75, "HSE06": -0.79}}], "other_atoms_within_4_Å": {"columns": "the atom (and its neighbours), its distance from the defect in Å, its initial-state shift in r²SCAN, and the change in that from the perfect film, in eV", "rows": ["Zn 68 (3 O, was 4 O) 1.85 0.50 0.58", "O 147 (InGaZn2) 2.41 0.12 -0.07", "Ga 30 (4 O) 2.42 0.35 -0.05", "O 133 (InGaZn2) 2.47 0.02 -0.12", "O 151 (In2Ga2, was InGa2) 2.52 0.51 -0.37", "O 140 (InGaZn2) 2.57 0.47 -0.03", "O 114 (GaZn3) 2.65 -0.37 -0.12", "Zn 38 (4 O, was 5 O) 2.68 0.15 0.12", "Zn 56 (4 O) 2.79 0.13 -0.06", "Ga 31 (5 O) 2.82 -0.34 0.00", "O 145 (InGaZn) 2.85 0.25 -0.03", "O 132 (In2Ga) 2.95 0.35 0.06", "O 148 (InGaZn) 2.98 0.51 0.25", "O 130 (In2Zn) 2.99 -0.25 -0.32", "O 95 (InGaZn2) 3.09 0.86 -0.03", "O 91 (In2Zn2) 3.13 0.10 0.06", "Zn 42 (5 O) 3.20 0.12 0.00", "O 128 (In3Zn) 3.25 0.11 -0.25", "Ga 33 (4 O) 3.25 0.26 -0.13", "In 3 (5 O) 3.42 0.33 0.02", "O 111 (InZn2) 3.46 -0.57 -0.13", "Zn 67 (4 O) 3.53 0.91 0.01", "O 122 (InGaZn2) 3.72 0.19 0.19", "Zn 40 (4 O) 3.75 0.10 -0.03", "O 152 (InGaZn) 3.81 -0.20 -0.07", "Ga 34 (4 O) 3.88 0.10 0.13", "O 124 (Zn4) 3.97 0.65 0.00"]}, "initial-state_shifts_in_r²SCAN_of_the_cell's_89_O": {"mean_change_from_the_perfect_film_of_the_17_within_4_Å_eV": -0.08, "greatest_eV": {"here": 1.03, "at_the_same_sites_in_the_perfect_film": 0.97}, "number_over_+0.8_eV": {"here": 2, "at_the_same_sites_in_the_perfect_film": 3}}, "rough_addition_to_the_shifts_beside_the_defect_if_it_were_alone,_with_no_background_or_free_carriers,_as_a_point_charge_in_the_film's_calculated_static_permittivity_eV": -0.2, "mean_seconds_for_one_hole_on_16_vCPUs,_with_the_last_two_starting_from_r²SCAN's_orbitals": {"the start in PBEsol": 235, "r²SCAN": 396, "LAK": 526, "HSE06": 2323}, "run_times": ["r²SCAN ground state, with core levels and field gradients, in VASP, 2 runs (162 atoms): 504 to 605 s each on 16 vCPUs (AMD EPYC, Intel Xeon).", "single points with a core hole in r²SCAN, then LAK, then HSE06, in VASP, 3 runs (162 atoms): 3,295 to 3,725 s each on 16 vCPUs (AMD EPYC, Intel Xeon).", "LAK ground state, with core levels and field gradients, in VASP (162 atoms): 1,294 s on 16 vCPUs (Intel Xeon).", "HSE06 ground state, with core levels and field gradients, in VASP (162 atoms): 3,823 s on 16 vCPUs (Intel Xeon)."]}